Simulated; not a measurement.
{"formula": "Eu", "space_group": "P6_3/mmc", "property": "magnetic moments under pressure", "method": {"name": "r²SCAN, from cells of slightly less and more volume with the shape and atoms relaxed, at 0 K", "program": "dft", "known_error": "In our tests of r²SCAN on three strongly magnetic metals, the net moment's fall with pressure was within 12% of the measured one in two of them, but three times too small in YFe₂, and in 29 crystals whose d ln m/d ln V was 1 or more, another meta-GGA found no magnetic order in half, and typically differed by a factor of two in the rest."}, "notes": ["The remaining notes are on the crystal's structure and ground state.", "r²SCAN puts Eu's filled 4f levels too high, which narrows the gap of a compound of divalent Eu or closes it, and its volume can be 5% too small.", "r²SCAN can choose the wrong magnetic order in a metal."], "caution": "The crystal's structure or ground state is in some doubt; see the notes after the results.", "values": {"log_moment_slope_with_log_volume": -0.02, "hydrostatic_bulk_modulus_GPa": 13.7}, "measured": ["Measured on Eu (bcc, Im-3m): bulk modulus 8.3 GPa (300 K).", "Measured on Eu (Im-3m): bulk modulus 8.3 GPa."], "structure": {"cell": {"a": 3.943, "c": 6.345}, "sites": [["Eu", "2c", "1/3", "2/3", 0.25]], "relaxed_in": "r²SCAN", "starting_structure": "a calculated one from the Materials Project"}, "ground_state": {"method": "r²SCAN", "program": "dft", "energy_above_hull_meV_per_atom": 7, "magnetic_order": "antiferromagnetic"}, "notes_on_the_results": {"notes": ["With 2% less and more volume (steps of 0.02 in ln V), and the shape and atoms relaxed, in the same magnetic order, the pressure changes by +0.28 and −0.26 GPa, which is a bulk modulus of 13.7 GPa. Each 1% of volume changes a by 0.35% and c by 0.30%.", "The integral of the spin density's size, which is 7.93 μB per atom, changes by +0.04% when squeezed and by −0.04% when stretched, so d ln m/d ln V is −0.02.", "The remaining notes are on the crystal's structure and ground state.", "The crystal's relaxation began in space group Cmcm with 2 atoms in the primitive cell, and ended within 0.03 Å of the higher symmetry of space group P6_3/mmc.", "In its magnetic order, a distortion shifts atoms by up to 0.08 Å, which is averaged out in the structure that is given.", "r²SCAN puts another form of this element lower, and its energy above the hull is measured from that."]}, "run_times": {"this_property": ["r²SCAN relaxation in a fixed cell, 9 runs (4 atoms, 1,248 k-points, spin-polarised): from 30 s (1 step) to 5.5 min (3 steps) on 16 vCPUs (AMD EPYC), summing to 19 min."]}}